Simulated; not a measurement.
{"formula": "Sc3Ir2Zn3", "space_group": "P-62m", "property": "orbital make-up of the electronic states", "method": {"name": "r²SCAN, with Löwdin's projections of the states", "program": "our DFT code", "known_error": "In our tests on 61 crystals, our DFT code and VASP agreed within 0.05 eV on a centre and 1 point on a share nine times in ten, but another choice of orbitals often changes a share by 10 to 60% of itself, and typically moves a centre by 0.1 eV, or by 0.3 for an early metal's d and 0.7 for a metal's p."}, "notes": ["Our DFT code projects the states on free atoms' orbitals, made orthogonal by Löwdin's method, and our own script averages over energy, so counts and shares are approximate.", "A shell's centre is the mean energy of the middle 80% of its filled states, over all its element's atoms, and its marks are the means around their 10% and 90% points. Its count includes its share of the bonds, so a formally empty shell has one too.", "In our tests against measurement (in arXiv:1505.05245 and arXiv:2007.11150), r²SCAN put the d states of Zn and Cd 1.6 to 3.2 eV too high.", "Energies are from the Fermi level, and states are counted down to −12 eV, or −17 for Sc 3d and Zn 3d. A shell may have gaps between its marks, so its centre is a mean and needn't be a level. Weight in a distant band can pull a mark far out, and the centre too.", "Densities of states are of both spins, and are converged to about 5%, except beside narrow peaks and in dips. Those at the Fermi level are averaged over about 0.1 eV, so beside a steep edge they take in its tail.", "The rest of the states lies in shells that aren't named, such as most elements' outer s, or in no orbital, as between the atoms. Most metals' empty p shells aren't projected on, so their neighbours' counts and shares take in part of that weight.", "The d shell of Sc is wide enough to take in part of the neighbours' states, so its weight in the filled states and at the Fermi level can be too high.", "These states are calculated without spin–orbit coupling, which would split Ir 5d."], "structure": {"cell": {"a": 6.836, "c": 3.508}, "sites": [["Sc", "3f", 0.4145, 0, 0], ["Ir", "2d", "1/3", "2/3", 0.5], ["Zn", "3g", 0.7722, 0, 0.5]], "relaxed_in": "r²SCAN", "starting_structure": "a calculated one from the Alexandria database"}, "values": {"filled_shells": {"Sc 3d": {"electrons_per_atom": 2.0, "centre_eV": -2.47, "lower_mark_eV": -5.0, "upper_mark_eV": -0.3}, "Ir 5d": {"electrons_per_atom": 8.3, "centre_eV": -2.87, "lower_mark_eV": -4.2, "upper_mark_eV": -1.5}, "Zn 3d": {"electrons_per_atom": 10.0, "centre_eV": -7.42, "lower_mark_eV": -7.7, "upper_mark_eV": -7.2}}, "states_at_the_fermi_level_per_eV_per_atom": 0.78, "mean_states_per_eV_per_atom_in_ranges_from_the_fermi_level": {"−1.5 to 0 eV": 0.47, "−0.3 to 0 eV": 0.7, "0 to 0.3 eV": 0.71, "0 to 1.5 eV": 0.63}, "shares_at_the_fermi_level_percent": {"Sc 3d": 47, "Ir 5d": 15, "Zn 3d": 1, "the rest": 37}, "states_at_the_fermi_level_per_eV_per_atom_of_its_element": {"Sc 3d": 0.98, "Ir 5d": 0.48, "Zn 3d": 0.012}}, "ground_state": {"method": "r²SCAN", "program": "our DFT code", "energy_above_hull_meV_per_atom": 121, "magnetic_order": "none"}, "notes_on_the_results": {"notes": ["Within 1.5 eV of the Fermi level the density of states, per eV and atom and averaged over about 0.1 eV, is highest (0.82) at +0.05 eV. Within 1.5 eV of the Fermi level it is lowest (0.32) at −0.55 eV."]}, "run_times": {"this_property": ["Our DFT code, r²SCAN single point with density of states (8 atoms, 360 k-points, 2,299-point k-mesh for the density of states): 58 s on 4 vCPUs (AMD EPYC)."]}}